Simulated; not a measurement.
{"material": "amorphous C₆₁Si₃₉ at 2.719 g/cm³", "family": "covalent amorphous films", "design": {"base": "Si", "second": "C", "second_percent": 61, "third": null, "third_percent": 0, "fourth": null, "fourth_percent": 0, "packing": 101}, "nominal_atomic_percent": {"C": 61.0, "Si": 39.0}, "method": "One cell of this glass, which learned potentials quenched from the melt and DFT then relaxed. One cell's values scatter about the glass's. Springs hindered gas molecules from forming while it was hot, and where there is Si they also hinder any O from bonding to C or H. The density is an input. So fast a quench leaves far more dangling bonds than a real film has, and the composition may really crystallise or unmix. VASP then calculated the cells in r²SCAN+rVV10 at one k-point, without spin. A cell counts as relaxed if no force is over 0.15 eV/Å. A learned potential proposes how the ions follow a strain or a field, and directions in which it slides are pinned. That can leave one cell's modulus a fifth too high. The moduli are Voigt's averages, an upper bound. Neighbours are counted within 0.4 Å of the sum of their covalent radii but not across four-membered rings, and their means are over the atoms other than hydrogen. The mean bond length averages each kind of bond's median, and leaves out bonds to hydrogen. The formation energy is from the elements' crystals and molecules, whose runs had their own cutoff and k-meshes, with no correction. The electrons' responses are plain r²SCAN's. The spectrum is of independent electrons on a finer mesh, with the empty bands raised by HSE06's shift. The index is at 633 nm, from ε∞ in a finite field, with that spectrum's dispersion. A defect's absorption can pull a cell's index below √ε∞.", "check_against_measurements": {"summary": "Against measurements on deposited films, at their measured densities, this method's mean error, and its root-mean-square error in a change, were: Young's modulus 15% high and 31% (9 cases, and 4 with no value); index 31% high and 76% (10 cases, and 7 with no value); dielectric constant κ 4% low and 23% (13 cases, and 1 with no value). Over amorphous materials of all sorts, they were 1% high and 2% for 50 bond lengths, and 1% high and 13% for 53 coordination numbers. The index did no better than predicting no change. No formation energy or thermal conductivity was compared.", "properties": {"Young's modulus": {"bar": "missed, with an error in a change of 31%, against a bar of 22% and 143% for predicting no change", "least_change_taken_as_resolved": "37%"}, "dielectric constant κ": {"bar": "missed, with an error in a change of 23%, against a bar of 15% and 40% for predicting no change", "least_change_taken_as_resolved": "27%"}, "mean bond length": {"bar": "missed, with an error in a change of 2.7% among films, against a bar of 2% and 22% for predicting no change", "least_change_taken_as_resolved": "4%"}, "mean coordination number": {"bar": "missed, with an error in a change of 13% (15% among films), against a bar of 10% and 69% for predicting no change", "least_change_taken_as_resolved": "17%"}}, "failed": {"refractive index": "an error in a change of 76%, against a bar of 3.5% and 18% for predicting no change"}}, "atoms_in_the_cell": {"C": 61, "Si": 39}, "density_g_per_cm3": 2.719, "youngs_modulus_gpa": 251.155, "mean_coordination": 3.7, "mean_bond_length_angstrom": 1.832, "formation_energy_ev_per_atom": 0.397, "pressure_gpa": -1.001, "bulk_modulus_gpa": 162.926, "shear_modulus_gpa": 101.021, "hse06_gap_between_levels_at_gamma_ev": 0.425, "failures": ["It gave no response to a field. Its gap in r²SCAN is under 0.25 eV, which is too narrow for a finite field."], "structure_from_the_learned_potential": {"cubic_cell_side_angstrom": 10.374, "positions_angstrom": {"C": [[0.91, 7.524, 0.086], [1.489, 9.967, 2.059], [2.524, 10.122, 9.812], [2.869, 2.256, 8.021], [2.076, 7.132, 3.369], [9.537, 9.339, 5.587], [9.448, 7.63, 2.424], [4.501, 9.398, 4.841], [4.251, 5.444, 0.086], [4.78, 1.654, 1.072], [3.256, 1.901, 6.656], [0.989, 3.835, 6.436], [4.778, 8.607, 0.463], [0.011, 2.775, 3.836], [2.963, 10.259, 2.442], [8.221, 4.975, 3.289], [6.476, 7.111, 8.666], [6.413, 7.51, 2.869], [8.795, 0.256, 9.852], [8.232, 3.766, 6.106], [3.103, 3.856, 2.79], [5.852, 1.884, 3.396], [8.268, 8.958, 5.551], [6.554, 0.106, 2.02], [0.649, 5.097, 1.846], [0.16, 6.488, 7.813], [3.39, 4.243, 10.189], [8.323, 5.996, 0.547], [10.281, 5.763, 4.764], [3.239, 7.567, 8.27], [9.992, 0.184, 6.294], [6.691, 4.022, 8.944], [8.362, 1.406, 3.041], [9.559, 3.581, 9.893], [7.252, 2.062, 3.841], [7.877, 0.207, 2.408], [5.301, 4.195, 6.442], [9.721, 1.756, 3.003], [5.813, 2.739, 9.278], [2.391, 1.274, 5.588], [6.673, 3.408, 1.153], [3.84, 7.7, 1.17], [1.969, 4.71, 9.564], [3.847, 3.566, 3.937], [4.43, 6.677, 5.222], [4.442, 4.854, 7.576], [1.567, 8.834, 5.496], [6.3, 1.245, 6.523], [3.697, 6.3, 1.048], [9.352, 1.354, 6.297], [7.062, 8.485, 5.882], [5.805, 2.611, 0.412], [4.987, 9.853, 8.092], [1.529, 2.231, 0.674], [9.217, 6.83, 8.029], [7.793, 0.496, 9.175], [4.596, 2.232, 4.187], [5.641, 1.173, 2.22], [10.014, 3.205, 8.681], [0.303, 8.597, 5.044], [9.817, 10.268, 0.39]], "Si": [[7.883, 4.256, 10.356], [8.121, 7.243, 9.582], [0.376, 0.984, 1.643], [7.872, 6.553, 2.373], [0.745, 3.93, 0.438], [6.973, 4.446, 7.174], [0.247, 7.302, 3.8], [1.498, 10.313, 6.558], [10.12, 6.562, 1.056], [3.088, 7.972, 4.754], [1.658, 6.63, 9.112], [6.315, 8.712, 1.523], [7.544, 6.824, 7.018], [2.419, 5.617, 2.322], [5.028, 8.225, 8.997], [5.706, 7.915, 4.468], [4.103, 3.402, 8.721], [5.62, 9.841, 6.326], [3.438, 6.298, 6.857], [10.05, 4.506, 3.353], [8.472, 5.36, 5.124], [1.367, 2.742, 4.987], [3.884, 10.338, 0.747], [8.793, 9.157, 1.609], [6.802, 3.844, 3.022], [9.7, 3.064, 6.885], [3.215, 2.855, 1.218], [3.056, 9.486, 8.158], [2.525, 8.445, 2.215], [1.46, 3.564, 8.163], [5.514, 5.555, 9.066], [0.993, 5.699, 6.276], [3.592, 0.542, 4.137], [4.971, 4.898, 4.724], [7.739, 2.007, 5.625], [6.244, 1.007, 8.393], [4.902, 2.391, 6.037], [1.064, 9.288, 0.263], [1.845, 1.377, 9.374]]}}, "structure_relaxed_by_dft": {"cubic_cell_side_angstrom": 10.374, "positions_angstrom": {"C": [[0.961, 7.536, 0.088], [1.453, 9.976, 2.033], [2.545, 10.178, 9.795], [2.889, 2.304, 7.999], [2.098, 7.16, 3.41], [9.524, 9.314, 5.651], [9.468, 7.644, 2.442], [4.463, 9.409, 4.844], [4.217, 5.482, 0.092], [4.762, 1.696, 1.082], [3.236, 1.866, 6.673], [0.93, 3.81, 6.456], [4.711, 8.658, 0.449], [10.338, 2.765, 3.774], [2.956, 10.285, 2.433], [8.248, 4.973, 3.288], [6.476, 7.146, 8.727], [6.403, 7.504, 2.834], [8.817, 0.202, 9.77], [8.216, 3.775, 6.109], [3.182, 3.917, 2.795], [5.846, 1.781, 3.407], [8.241, 8.948, 5.64], [6.572, 0.117, 1.931], [0.696, 5.101, 1.84], [0.155, 6.491, 7.796], [3.386, 4.248, 10.207], [8.366, 6.006, 0.569], [10.316, 5.754, 4.731], [3.269, 7.577, 8.26], [9.969, 0.166, 6.335], [6.687, 4.027, 8.974], [8.357, 1.405, 2.959], [9.542, 3.58, 9.939], [7.262, 2.038, 3.791], [7.878, 0.202, 2.33], [5.276, 4.153, 6.467], [9.696, 1.777, 2.9], [5.834, 2.724, 9.304], [2.357, 1.276, 5.627], [6.632, 3.455, 1.193], [3.786, 7.743, 1.127], [1.986, 4.749, 9.539], [3.982, 3.605, 3.843], [4.469, 6.675, 5.233], [4.451, 4.861, 7.592], [1.56, 8.84, 5.589], [6.311, 1.225, 6.506], [3.664, 6.342, 1.043], [9.356, 1.362, 6.269], [7.039, 8.44, 5.916], [5.797, 2.627, 0.441], [5.009, 9.858, 8.087], [1.516, 2.233, 0.624], [9.214, 6.841, 8.01], [7.8, 0.422, 9.106], [4.624, 2.211, 4.173], [5.623, 1.145, 2.208], [10.021, 3.16, 8.739], [0.305, 8.589, 5.109], [9.816, 10.237, 0.333]], "Si": [[7.873, 4.27, 0.011], [8.121, 7.222, 9.596], [0.375, 1.022, 1.58], [7.896, 6.548, 2.38], [0.751, 3.94, 0.419], [6.958, 4.46, 7.192], [0.258, 7.321, 3.824], [1.458, 10.326, 6.692], [10.161, 6.563, 1.084], [3.074, 7.98, 4.828], [1.668, 6.645, 9.072], [6.305, 8.704, 1.48], [7.502, 6.751, 7.023], [2.447, 5.619, 2.354], [5.039, 8.243, 9.016], [5.695, 7.938, 4.441], [4.134, 3.394, 8.757], [5.603, 9.838, 6.307], [3.478, 6.296, 6.863], [10.087, 4.515, 3.333], [8.485, 5.388, 5.116], [1.076, 2.568, 5.122], [3.858, 0.03, 0.73], [8.807, 9.145, 1.584], [6.836, 3.846, 3.043], [9.64, 3.066, 6.964], [3.173, 2.874, 1.239], [3.091, 9.494, 8.174], [2.487, 8.489, 2.252], [1.468, 3.569, 8.164], [5.527, 5.573, 9.065], [0.983, 5.662, 6.254], [3.547, 0.576, 4.125], [5.014, 4.894, 4.73], [7.754, 2.021, 5.593], [6.245, 0.999, 8.39], [4.927, 2.355, 6.028], [1.095, 9.313, 0.239], [1.622, 1.311, 9.235]]}}, "run_times": ["melt and quenches on learned NEPs in LAMMPS, and an anneal on PET-MAD-S 1.6, 6 runs (100 atoms): 2,882 to 3,192 s each on 4 vCPUs (Intel Xeon).", "r²SCAN+rVV10 relaxation in VASP, 6 runs (100 atoms): 489 to 1,065 s each on 16 vCPUs (AMD EPYC, Intel Xeon).", "r²SCAN response to a field in VASP, 2 runs (100 atoms): 924 to 2,407 s each on 16 vCPUs (AMD EPYC).", "r²SCAN+rVV10 force constants in VASP, 2 runs (100 atoms): 596 to 604 s each on 16 vCPUs (AMD EPYC).", "r²SCAN+rVV10 elastic constants in VASP, 6 runs (100 atoms): 677 to 862 s each on 16 vCPUs (AMD EPYC).", "HSE06 levels in VASP, 4 runs (100 atoms): 81 to 105 s each on 16 vCPUs (AMD EPYC).", "r²SCAN optical spectrum in VASP, 4 runs (100 atoms): 297 to 447 s each on 16 vCPUs (AMD EPYC, Intel Xeon).", "r²SCAN response to a field in VASP, with no result, 2 runs: 43 to 81 s each on 16 vCPUs (AMD EPYC, Intel Xeon)."]}